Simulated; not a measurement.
{"material": "amorphous Sn₆₂Zn₂₄Hf₁₄ oxide", "family": "amorphous oxide semiconductors", "design": {"base": "Sn", "second": "Zn", "second_percent": 24, "third": "Hf", "third_percent": 14, "fourth": null, "fourth_percent": 0}, "nominal_atomic_percent": {"Hf": 5.07, "O": 63.77, "Sn": 22.46, "Zn": 8.7}, "method": "The learned potential PET-MAD-S 1.6 cooled 6 melts of about 100 atoms (starting temperature 3100 to 3600 K) at 68 to 80 K/ps, with its pressure corrected to DFT's, to 45% of their starting temperature, and then to 300 K in a few ps. r²SCAN+rVV10 then relaxed each glass's atoms and volume at 0 K. Springs kept the hot anions from pairing. So fast a quench leaves more disorder than a real glass has, and the composition may really crystallise or unmix. VASP then calculated the cells in r²SCAN+rVV10 at one k-point, without spin. A cell counts as relaxed if no force is over 0.15 eV/Å. A learned potential proposes how the ions follow a strain or a field, and directions in which it slides are pinned. That can leave one cell's modulus a fifth too high. The moduli are Voigt's averages, an upper bound. Neighbours are counted within 1.32 times the cation's usual distance to its three nearest anions, and their means are over the cations. The mean bond length averages each kind of bond's median. The formation energy is from the elements' crystals and molecules, whose runs had their own cutoff and k-meshes, with no correction. The electrons' responses are plain r²SCAN's. ε∞ is from our DFT code, by perturbation theory on a 3×3×3 mesh, with the cells as VASP had relaxed them. The ions' part of κ is VASP's, with Born charges from a finite field at one k-point. The spectrum is VASP's, of independent electrons on a 3×3×3 mesh, with the empty bands raised by HSE06's shift. Tauc's line is fitted where α is 30,000 to 200,000 per cm, and no gap is given where it ends well below the cells' lowest transitions. The index is at 633 nm, from our DFT code's ε∞, with that spectrum's dispersion.", "check_against_measurements": {"summary": "Against measurements on dense films and bulk glasses of oxides and oxynitrides, this method's mean error, and its root-mean-square error in a change, were: density 1% low and 5% (45 cases); Young's modulus 18% low and 21% (29 cases); index 1% high and 3% (34 cases); dielectric constant κ 3% low and 37% (76 cases); Tauc gap 13% low and 23% (31 cases, and 1 with no value). Over amorphous materials of all sorts, they were 1% high and 2% for 50 bond lengths, and 1% high and 13% for 53 coordination numbers. No formation energy or thermal conductivity was compared. Those cases had ε∞ from VASP's finite field at one k-point, so the index and κ with our DFT code's ε∞ haven't been compared with measurements.", "properties": {"density": {"bar": "met", "least_change_taken_as_resolved": "12%"}, "Young's modulus": {"bar": "missed, with an error in a change of 21% (23% among films), against a bar of 11% and 64% for predicting no change", "least_change_taken_as_resolved": "26%"}, "refractive index": {"bar": "missed, with an error in a change of 4.1% among films, against a bar of 3.5% and 19% for predicting no change", "least_change_taken_as_resolved": "7%"}, "dielectric constant κ": {"bar": "missed, with an error in a change of 37% (45% among films), against a bar of 15% and 90% for predicting no change", "least_change_taken_as_resolved": "57%"}, "mean bond length": {"bar": "missed, with an error in a change of 2.7% among films, against a bar of 2% and 22% for predicting no change", "least_change_taken_as_resolved": "4%"}, "mean coordination number": {"bar": "missed, with an error in a change of 13% (15% among films), against a bar of 10% and 69% for predicting no change", "least_change_taken_as_resolved": "17%"}}}, "density_g_per_cm3": {"mean": 6.858, "standard_error": 0.026, "cells": 6}, "youngs_modulus_gpa": {"mean": 123.283, "standard_error": 6.213, "cells": 6}, "refractive_index": {"mean": 2.112, "standard_error": 0.002, "cells": 4}, "static_dielectric_constant": {"mean": 17.059, "standard_error": 1.119, "cells": 4}, "mean_coordination": {"mean": 5.599, "standard_error": 0.026, "cells": 6}, "mean_bond_length_angstrom": {"mean": 2.063, "standard_error": 0.004, "cells": 6}, "formation_energy_ev_per_atom": {"mean": -2.009, "standard_error": 0.003, "cells": 6}, "reuss_lower_bound_on_youngs_modulus_gpa": 100.779, "neighbours": {"Hf": {"O": {"number": 6.333, "median_distance_angstrom": 2.117}}, "O": {"Hf": {"number": 0.497, "median_distance_angstrom": 2.117}, "Sn": {"number": 2.065, "median_distance_angstrom": 2.066}, "Zn": {"number": 0.618, "median_distance_angstrom": 2.011}}, "Sn": {"O": {"number": 5.844, "median_distance_angstrom": 2.066}}, "Zn": {"O": {"number": 4.538, "median_distance_angstrom": 2.011}}}, "notes_on_the_results": {"remarks": ["HSE06's highest filled and lowest empty levels at Γ, which may be a defect's, lie 2.87, 2.64, 2.84, 2.57 eV apart in the cells. It puts the six levels on each side of the gap 1.16 eV further apart, on average, than r²SCAN does.", "No Tauc gap is given, since the fitted line ends below the cells' lowest transitions.", "The cells' own indices are 2.108, 2.112, 2.117, 2.112, and those cells' mean density is 6.892 g/cm³."]}, "run_times": ["r²SCAN response to a field in our DFT code, 4 runs (97 to 102 atoms): 30 to 35 s each on one H100."]}